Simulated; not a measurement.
{"formula": "BaPdTeO6", "space_group": "P312", "property": "point defect", "of": {"defect": "Ba on Pd's site"}, "method": {"name": "r²SCAN supercell at one k-point, searched from several starting structures in PBEsol, relaxed in VASP, given its energies by single points in our DFT code, corrected for its size, and set against HSE06's band edges", "program": "VASP 6.6.1 for the supercells' structures, with our DFT code for their energies, our DFT code for the band edges and the permittivity, and pydefect 0.10.1 for the correction", "known_error": "This sort of defect wasn't checked systematically, but donors' levels deeper than 0.1 eV were 0.4 eV from measured ones on average, and anion vacancies' 0.6 eV, and localised holes were up to 0.8 eV too deep; formation energies were 0.5 eV off for Schottky and Frenkel pairs, nearly all in halides, and a like calculation of neutral oxygen vacancies was 0.8 eV off. All those tests but the oxygen vacancies' had VASP's energies for the supercells, and not our DFT code's. The cells weren't relaxed again in our DFT code, which would usually change the energies only slightly. A capture's relaxation and emission peak are more sensitive to that."}, "notes": ["Charges from 0 to −2 were calculated, in a supercell of 72 atoms whose images lie 10.4 Å apart. There, at one mean-value k-point, away from Γ, VASP relaxed ten defect structures with PBEsol, and then, with r²SCAN, the best at each charge that the defect held. A relaxation stops, often at its first step in the second functional, once it is predicted to gain under 4 meV more in the first or 8 meV in the second, and that gain is counted. One that runs out of steps may have up to 50 meV left. The size correction (after Kumagai and Oba) uses a static permittivity of 7.7 to 11.4 by axis.", "Only the nearest neighbours are listed, so longer bonds may be left out. In such a compound of Pd, HSE06's gap may be too wide as well as too narrow, and the levels' depths err with it. The edges' error also passes into the formation energies of charged states, and of those with a shallow or localised carrier.", "The remaining notes are on the crystal's structure and ground state.", "In our tests on compounds of Rh, Ir, Pd, Pt or Au with oxygen or a halogen, the gap in r²SCAN was typically 30 to 50% narrower than HSE06's, which may itself be too wide."], "caution": "Some of these results are doubtful; see the notes after them.", "structure": {"cell": {"a": 5.22, "c": 5.841}, "sites": [["Ba", "1a", 0, 0, 0], ["Pd", "1d", "1/3", "2/3", 0.5], ["Te", "1f", "2/3", "1/3", 0.5], ["O", "6l", 0.3798, 0.0095, 0.6873]], "relaxed_in": "r²SCAN", "starting_structure": "a calculated one from the Alexandria database"}, "values": {"host_band_gap_eV": 3.32, "stable_charges": [0, -1, -2], "further_charges_may_be_stable": true, "transition_levels": [{"charges": "0/-1", "above_valence_band_eV": null, "below_conduction_band_eV": null}, {"charges": "-1/-2", "above_valence_band_eV": 1.68, "below_conduction_band_eV": 1.64, "kind": "hole localised at the defect"}], "formation_energy_with_fermi_level_at_valence_band_top_eV": {"0": null, "-1": 6.53, "-2": 8.21}, "formation_energy_with_fermi_level_in_mid_gap_eV": 4.87, "growth_for_these_energies": {"chemical_potentials_from_elements_at_0_K_eV": {"Ba": -6.07, "Pd": -0.43}, "in_equilibrium_with": ["solid BaTeO₄ from the Materials Project", "solid PdO from the Materials Project", "solid Ba₃Te₂O₉ from the Materials Project"]}, "opposite_growth": {"chemical_potentials_from_elements_at_0_K_eV": {"Ba": -6.78, "Pd": -0.43}, "in_equilibrium_with": ["solid BaTeO₄ from the Materials Project", "solid PdO from the Materials Project", "solid BaTe₂O₆ from the Materials Project"], "adds_to_formation_energy_eV": 0.7}, "unpaired_electrons": {"-1": 1, "-2": 0}, "capture_of_a_carrier": {"charge_before": -1, "captures": "electron", "zero_phonon_line_eV": 1.64, "relaxation_energy_eV": 0.81, "mean_phonon_energy_meV": 50, "huang_rhys_factor": 16.4, "classical_barrier_to_nonradiative_capture_eV": 0.21, "emission_peak_if_radiative_eV": 0.83, "emission_width_at_300_K_eV": 0.55}}, "ground_state": {"method": "r²SCAN", "program": "our DFT code", "energy_above_hull_meV_per_atom": 0, "magnetic_order": "none"}, "notes_on_the_results": {"notes": ["Aligned by the mean electrostatic potential, HSE06's valence-band top lies 0.96 eV below r²SCAN's, and its conduction-band bottom 0.40 eV above r²SCAN's, whose gap is 1.97 eV with the supercell's settings. These values leave out spin–orbit coupling, which narrows the ground state's gap by 0.05 eV. Unless it is said below, a deep level stays put while those edges move, so its depth changes by that edge's shift.", "The formation energies and levels are from single points in our DFT code with r²SCAN, at the same k-point, on the structures that VASP relaxed: the perfect cell's and the defect's at charges of 0, −1 and −2, and also as the trapped hole distorts it. The elements' energies are our DFT code's too, as the chemical potentials are. The structures, the spins, the orbitals that decide which states count, the band masses and the relaxation that follows a capture are VASP's. So are r²SCAN's own gap and band edges above, and the energy by which the perfect crystal traps a carrier, which therefore compares only roughly with the energies here.", "The level (0/−1) isn't given: a further hole may well be held like the one before it, but this method can't show how deeply. At the level (−1/−2) the hole is localised on a pair of O that were 2.63 Å apart. Its energy is taken from the orbital that it empties, in the distorted cell with that orbital filled, since r²SCAN would spread it out, and moves with the valence-band top from r²SCAN to HSE06. It isn't known whether the defect can turn positive.", "At a charge of −2, it has 6 O at 2.48 to 2.67 Å, where Pd had 6 O at 2.01 Å, and lies 0.8 Å off the site, and 6 O atoms have moved 0.7 to 0.8 Å off their sites. At a charge of −1 the defect has the localised hole. It is shared by two O, which close from 2.63 to 2.39 Å and hold 45% and 29% of its orbital.", "By these energies the crystal can't form from O₂ at 1000 K and 1 bar (−1.10 eV for O), so the growth that needs the least of that gas is taken, whether or not it is the best.", "At a charge of −1 the defect can capture an electron from the conduction-band bottom, which frees 1.64 eV. The atoms then move, by 3.2 amu^½ Å in mass-weighted distance, and give 0.81 eV to phonons, so the emission peaks at 0.83 eV. Of that relaxation, 0.26 eV is the correction for the cell's size, mostly for the ions' polarisation beyond it. The motion and its forces are only those within the cell. By the forces that set off that motion, the phonons' mean energy is 50 meV, and so the Huang–Rhys factor is 16. That makes the band 0.47 eV wide at half its height in the cold, and 0.55 eV at 300 K. The two states' parabolas cross 0.21 eV up, which is the classical barrier to capture without light. Any error in HSE06's gap passes into these energies. Stiff modes rule the phonons' mean energy, so the Huang–Rhys factor is a lower bound. The electron is taken from its band's edge, though by this method it first traps itself in this crystal, by 0.69 eV, which would lower the zero-phonon line by as much. In our tests in GaN, this method's emission peaks were 0.15 to 0.9 eV too low.", "These further numbers aren't settled. A state at a charge of 0 isn't counted, since this method can't put a further, loosely held hole on the same footing as the trapped first one. If it is counted, then by r²SCAN's own states, at 0, −1 and −2, without the trapped one, (0/−2) lies 1.05 eV above the valence-band top, and the metastable (0/−1) lies 1.27 eV above the valence-band top.", "By this method a hole also traps itself in the perfect crystal, by 0.37 eV, so no more than the rest of its depth binds it to the defect.", "These numbers aren't settled, and are only for information. With the Fermi level at the valence-band top, the formation energy came out at 6.29 eV or less at a charge of 0. A bound isn't a run's energy, but that of the next charge with a weakly bound carrier added.", "The supercell's shape and volume were held, and the strain around this Ba reaches its images, so the formation energies may be too high or too low."]}, "run_times": {"this_property": ["Our DFT code, r²SCAN single point (9 atoms, 81 k-points): 12 s on 4 vCPUs (Intel Xeon).", "Our DFT code, HSE06 single point with band energies (9 atoms, 81 k-points, bands at 1 k-point): 19 s on 16 vCPUs (AMD EPYC).", "Our DFT code, r²SCAN single point with band energies (9 atoms, 180 k-points, bands at 4 k-points): 16 s on 4 vCPUs (Intel Xeon).", "Our DFT code, r²SCAN DFPT Γ-point phonons, permittivity and Born charges with their ground state (9 atoms, 5×5×5 k-mesh, further k-points of its own for the field's response): 25 s on 16 vCPUs (AMD EPYC).", "pydefect, finite-size charge corrections, 16 runs: 2 to 4 s each on 4 vCPUs, summing to 38 s.", "Our DFT code, r²SCAN single point, 5 runs (72 atoms, 1 k-point): from 32 s to 1.9 min (spin-polarised, charged cell) on 4 vCPUs (Intel Xeon), summing to 5.3 min.", "Our DFT code, r²SCAN single point with band energies (9 atoms, 180 k-points, bands at 18 k-points): 25 s on 4 vCPUs (Intel Xeon).", "Its runs, timed or not, include those on the perfect crystal, and any on an element, but not those behind its hull of competing phases."]}}